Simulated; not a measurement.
{"formula": "Sr2PdZn2P3", "space_group": "P6_3/mmc", "property": "relaxed structure and formation energy", "method": {"name": "r²SCAN", "program": "dft", "known_error": "On compounds other than oxides and halides in our tests, it missed measured formation enthalpies by 0.06 eV per atom and volumes by 1.6% on average. Its competing phases and elements may have used any of our builds. Put on one zero, their energies agreed within 0.13 meV per atom in nine of ten, but about one magnetic run in fifty ended in another state."}, "notes": ["A learned potential took the relaxation's first steps, and DFT finished it. No distortion of lower symmetry was looked for, except any that an order of spins or orbitals brings, so the crystal may be unstable against one.", "The hull is built from a list of measured and predicted phases of these elements, in the same method. Most of those were relaxed by a learned potential and then loosely by DFT, which in a few left the potential's cell as it was.", "In our tests the cohesive energies of 22 transition metals missed by 0.4 eV per atom on average, and a compound carries its elements' errors in proportion.", "The states at the Fermi level are averaged over about 0.1 eV.", "A label such as P1 counts that element's sites, in the structure's order.", "Our list of phases has no other structure of this formula, so none was compared."], "structure": {"cell": {"a": 4.106, "c": 23.131}, "sites": [["Sr", "4e", 0, 0, 0.1533], ["Pd", "2c", "1/3", "2/3", 0.25], ["Zn", "4f", "1/3", "2/3", 0.5396], ["P", "2d", "1/3", "2/3", 0.75], ["P", "4f", "1/3", "2/3", 0.0686]], "relaxed_in": "r²SCAN", "before_relaxation": {"source": "a calculated one, made by putting other elements into a structure from the Materials Project or the Crystallography Open Database and relaxing it with the learned potential PET-OMat", "space_group": "P6_3/mmc", "cell": {"a": 4.144, "c": 23.222}, "sites": [["Sr", "4e", 0, 0, 0.1545], ["Pd", "2c", "1/3", "2/3", 0.25], ["Zn", "4f", "1/3", "2/3", 0.5398], ["P", "2d", "1/3", "2/3", 0.75], ["P", "4f", "1/3", "2/3", 0.0688]]}}, "values": {"formation_energy_eV_per_atom": -0.939, "energy_above_hull_meV_per_atom": 3, "cohesive_energy_eV_per_atom": 3.54, "band_gap_eV": 0.0, "states_at_fermi_level_per_eV_per_atom": 0.14, "unenhanced_sommerfeld_coefficient_mJ_per_K2_per_mol_of_atoms": 0.33, "density_g_per_cm3": 4.97, "volume_Å3_per_atom": 21.11, "magnetic_order": "none", "dimensions_of_bonding": 3, "is_polar": false, "nearest_neighbours_Å": {"Pd–P": 2.37, "Zn–P": 2.46, "Sr–P": 3.08}, "neighbours": {"Sr": "6 P (3 at 3.08 and 3 at 3.26 Å) and 3 Pd at 3.26 Å [SrP₆ octahedron, angles 78 to 99°]", "Pd": "3 P at 2.37 Å [PdP₃ trigonal plane]", "Zn": "4 P (3 at 2.46 and 1 at 2.50 Å) and 3 Zn at 3.00 Å [ZnP₄ tetrahedron, angles 106 to 113°]", "P1": "3 Pd at 2.37 Å and 6 Sr at 3.26 Å", "P2": "4 Zn (3 at 2.46 and 1 at 2.50 Å) and 3 Sr at 3.08 Å"}, "shortest_distances_of_other_pairs_Å": {"Sr–Zn": 3.54}, "lowest_mixture_of_other_formulas": [{"formula": "SrZn2P2", "space_group": "P-3m1", "share_of_atoms": 0.625, "formation_energy_eV_per_atom": -0.838, "structure_is_from": "the Materials Project"}, {"formula": "SrPdP", "space_group": "P6_3/mmc", "share_of_atoms": 0.375, "formation_energy_eV_per_atom": -1.117, "structure_is_by_analogy": true}], "energy_above_that_mixture_meV_per_atom": 3}, "notes_on_the_results": {"notes": ["Through its 6 P, Sr shares a face with 1 Sr, edges with 6 Sr, 3 Pd and 3 Zn, and corners with 6 Sr (Sr–P–Sr 137°), 3 Pd and 6 Zn. Through its 3 P, Pd shares edges with 6 Sr, and corners with 6 Sr and 6 Pd (Pd–P–Pd 120°). Through its 4 P, Zn shares edges with 3 Sr and 3 Zn, and corners with 6 Sr and 6 Zn (Zn–P–Zn 113°).", "The formation energy is relative to fcc Sr (ferromagnetic in r²SCAN, unlike the real metal; the moments lower that metal by about 8 meV per Sr atom), fcc Pd (ferromagnetic in r²SCAN, unlike the real metal; the moments lower that metal by about 10 meV per Pd atom), hcp Zn and black P (measured enthalpies usually start from red P or else from white P, which lies higher).", "No lower state came from starting with parallel spins."]}, "run_times": {"relaxation_and_ground_state": ["The learned potential PET-MAD, first guess at the structure, which DFT may not use (16 atoms): 13 s on 4 vCPUs (Intel Xeon).", "r²SCAN single point, 4 runs (16 atoms): from 18 s (36 k-points, spin-polarised) to 37 s (162 k-points, spin-polarised, light settings) on 4 vCPUs (AMD EPYC), summing to 96 s.", "r²SCAN single point (16 atoms, 432 k-points): 10 s on 16 vCPUs (AMD EPYC).", "r²SCAN relaxation (16 atoms, 162 k-points, 5 steps): 15 s on 16 vCPUs (AMD EPYC).", "r²SCAN single point with band energies (16 atoms, 200 k-points, bands at 78 k-points): 14 s on 16 vCPUs (AMD EPYC).", "Together these used 18 vCPU-minutes."]}}